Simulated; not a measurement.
{"fragment": "CH3NH", "formula": "CH4N", "face": "Ti₅Si₃(0001)", "about": "Part of a network of reactions for the thermal atomic layer deposition of Ti5Si3 on itself. The slab was cut from the crystal at rev-vdW-DF2's lattice (a = 7.444, c = 5.105 Å), and is 7.7 Å thick, with its lowest 53% of atoms held and Si and Ti outermost. In rev-vdW-DF2 it had the lowest surface energy of 13 endings of 3 low-index faces that aren't polar, each in its smallest cell, at chemical potentials midway between those of the film's equilibria with its two neighbouring solids. It's a magnet in rev-vdW-DF2, with up to 0.3 μB on an atom, and the learned potentials that proposed its structures take no spin. In rev-vdW-DF2's tests of this slab with Cl, CO and an adatom, a finer k-mesh than the energies' moved an energy of adsorption by up to 0.005 eV (0.2%), and more held layers by 0.08 eV (3.8%), where the percentages are of those energies' mean size. The moments lie in the slab's held underside, and the calculated crystal has none. They vary by a few μB a cell with the method and the k-mesh, at little cost in energy. r²SCAN+rVV10 would make the clean slab a stronger magnet, and 10 meV an atom lower than without spin, but that state isn't used.", "method": "Plane-wave PAW DFT. rev-vdW-DF2 made the structures and vibrations, from starts that learned potentials proposed, and r²SCAN+rVV10, optB88-vdW and RPBE are single points on those structures. optB88-vdW is close kin to rev-vdW-DF2, so their agreement shows little, and RPBE has no dispersion, so it binds large fragments too weakly. A star marks what is adsorbed. Each fragment is alone in its cell on a clean face, where a film that grows is crowded and rough. Energies are electronic, with no zero-point energy unless they say so. The slab is Ti54Si36, with its lowest 48 atoms held, in a cell of 1.44 nm² by 25 Å, with a dipole correction. Its k-mesh is 2×2 shifted for structures and 3×3 shifted for energies, which are extrapolated from a Gaussian smearing of 0.2 eV. Each energy had a search for lower electronic states. rev-vdW-DF2's also tested for a magnet, and the other methods have spin only where it found one. Free molecules and solids were relaxed in rev-vdW-DF2 too, in cells and meshes of their own, and each method has one cutoff for them and the slab. Atoms count as bonded within 1.22 times the sum of their covalent radii plus 0.1 Å, and hollows of different stacking aren't told apart. Wavenumbers are with the slab held still, so by the reduced mass the stretch of a bond to one of its atoms is too low, by up to about half where that atom is much the lighter.", "search": "The learned potential PET-MAD relaxed 40 starts, which were made by docking it at random sites. It then tried 16 changes to the lowest. Another learned potential relaxed 96 more starts. DFT relaxed 2 of the proposed structures.", "known_errors": ["Against 9 binding energies of H, O and small molecules on Ru, Rh and Ir, derived from measurements, the mean absolute error was 0.33 eV (29% of the mean size) in rev-vdW-DF2, 0.49 (43%) in r²SCAN+rVV10, 0.33 (29%) in optB88-vdW and 0.29 (25%) in RPBE. In rev-vdW-DF2, all of them were too strong. RPBE's error is mostly that of NH₃ and two alkanes, which it binds too weakly or not at all. In rev-vdW-DF2, 7 differences between them of over 0.2 eV (0.61 on average) were 25% off, and 100% had the right sign. So rev-vdW-DF2 missed our pass mark (0.2 eV and 25%, with differences under 50% off and 85% right in sign). Trends between faces are barely tested. No measured case had a halogen, a precursor or a large ligand, or was on Mo or a compound.", "A random 75 early fragments were searched again, about three times as hard and from another seed. In rev-vdW-DF2 that found a state over 0.1 eV lower (3% of a mean formation energy) in 6 of them, by at most 0.8 eV. The larger ones among them had had about 50 to 65 starts on PET-MAD, where later ones have 112."], "first_starts_that_became_something_else_on_PET-MAD": {"CH2NH* + H*": 2}, "formation_energy_eV": {"reaction": "CH4(g) + NH3(g) → CH3NH* + 1.5 H2(g)", "rev-vdW-DF2": -0.8, "r²SCAN+rVV10": -0.76, "optB88-vdW": -0.81, "RPBE": 0.21, "range": "1.02 eV, 158% of their mean size (0.05 eV without RPBE)", "signs": "differ, but only by RPBE's"}, "in_rev-vdW-DF2": {"bonded": "C to 1 Ti; H to 1 Ti; N to 3 Ti", "bonds_to_the_slab_Å": {"C1–Ti(s)": [2.55], "H2–Ti(s)": [2.06], "N5–Ti(s)": [2.13, 2.26, 2.34]}, "own_bonds_Å": {"C1–H2": 1.13, "C1–H3": 1.1, "C1–H4": 1.1, "C1–N5": 1.48, "N5–H6": 1.04}, "bader_charge_e": -0.67, "bader_charges_e": {"C1": 0.28, "H2": -0.06, "H3": 0.04, "H4": 0.04, "N5": -1.27, "H6": 0.3}, "work_function_eV": {"clean": 4.54, "with_it": 4.12}, "d_band_centre_of_the_bonded_atoms_when_clean_eV": 0.95, "moment_of_the_cell_μB": {"clean": 2.07, "with_it": 3.79}, "largest_move_of_a_slab_atom_Å": 0.19, "wavenumbers_cm-1": "120 139 179 280 352 374 556 951 1049 1095 1254 1347 1417 1536 2618 2952 3011 3072", "poses_and_their_eV_above_it_on_the_structures_mesh": [["C to 1 Ti; H to 1 Ti; N to 3 Ti", 0.0], ["N to 1 Si and 1 Ti", 0.88]], "structure_Å": "C1 0.00 0.00 2.24; H2 0.06 -1.06 1.85; H3 0.84 0.07 2.94; H4 -0.96 0.03 2.78; N5 0.08 1.03 1.19; H6 0.57 1.84 1.63; Ti(s) 0.23 -0.75 -0.18; Ti(s) -1.39 1.84 -0.12; Ti(s) 1.77 1.81 -0.22"}, "doubts": ["Some of these results are doubtful; see the notes after them."], "notes_on_the_results": {"doubts": ["It has no spin in r²SCAN+rVV10, which would make the slab a stronger magnet. Its energy includes rev-vdW-DF2's change with spin less the clean slab's, of -0.04 eV.", "It had the program's warning on its electronic state: unconfirmed state."]}, "run_times": ["a search for a fragment's poses with the learned potential PET-MAD (96 atoms): 195 s on 16 vCPUs (Intel Xeon).", "relaxations with a learned potential, and not DFT (96 atoms): 19 s on one shared H100.", "rev-vdW-DF2 relaxation of a slab, 3 runs (90 to 96 atoms): 360 to 732 s each on 16 vCPUs (AMD EPYC).", "rev-vdW-DF2 single point on a slab, with a search for lower electronic states, 5 runs (90 to 96 atoms): 38 to 9,352 s each on 16 vCPUs (AMD EPYC, Intel Xeon).", "r²SCAN+rVV10 single point on a slab, with a search for lower electronic states, 2 runs (90 to 96 atoms): 334 to 395 s each on 16 vCPUs (Intel Xeon).", "optB88-vdW single point on a slab, with a search for lower electronic states, 2 runs (90 to 96 atoms): 560 to 889 s each on 16 vCPUs (AMD EPYC).", "RPBE single point on a slab, with a search for lower electronic states, 2 runs (90 to 96 atoms): 1,082 to 1,175 s each on 16 vCPUs (AMD EPYC).", "rev-vdW-DF2 force constants of an adsorbate by finite differences in the DFT code (96 atoms): 2,520 s on 16 vCPUs (Intel Xeon)."]}